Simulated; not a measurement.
{"molecule": "CrBr4", "what": "The cross section and rate for the ionisation of chromium tetrabromide by electrons, with its polarisability, in the gas", "formula": "Br4Cr", "about": "Each species is calculated as one molecule in vacuum, in its lowest form found. Molecules are chosen to fill series, and some have never been made.", "series": ["The ions of MBr4, in the gas", "The ions of CrX4, in the gas", "The ions of CrBrₙ, in the gas"], "method": {"structure": "The lowest form found of the neutral, a triplet, from starts that the learned potential OrbMol-v2 proposed. It was relaxed in ωB97X-D3(BJ), in PySCF.", "cross_section": "The binary-encounter-Bethe (BEB) model of Kim and Rudd (Phys. Rev. A 50, 3954), a formula with no fitted constant, on the binding and kinetic energies of Hartree–Fock orbitals from PySCF 2.15.1. Those are in def2-TZVP. The level with the largest share (43%) of the orbital that ωB97X-D3(BJ)'s ion lacks is moved to ωB97M-V's vertical ionisation energy, as is any that lies above that, and the others keep Hartree–Fock's energies, which are often too deep. The rates depend strongly on those levels, so they're rougher than the peak. It's the total over all the ions that a collision gives, but leaves out excitation followed by autoionisation. Orbitals of like energies are listed together. Atoms beyond Ne have that basis uncontracted, and SBKJC core potentials, after Huo and Kim (Chem. Phys. Lett. 319, 576). Ionisation from those cores is left out.", "on_G₀W₀'s_levels": "The same sum, on ωB97X-D3(BJ)'s orbitals in that basis, with their binding energies from PySCF's G₀W₀ (density-fitted, by analytic continuation), and with no level moved. Each estimates a band of the photoelectron spectrum, without spin–orbit coupling, though beyond about 20 eV a real band often breaks up into satellites. Levels that DFT puts deeper than 40 eV only keep DFT's energies, and are marked so. A level's make-up is Löwdin's, in the free atoms' orbitals. Each spin has levels of its own, which only roughly stand for the ion's multiplets.", "dipole_and_polarisability": "ωB97M-V without its VV10 term, in PySCF, with all electrons in x2c-TZVPPall and diffuse functions. The polarisability is the electronic part alone, from the dipole in small static fields."}, "checks_against_measurements": ["On 1 measured peak cross section of a transition metal's compound, BEB on Hartree–Fock's levels is off by 0.30 Å² (2.0%), but that is too few to judge. BEB on G₀W₀'s levels is off by 9.7%.", "The rates, and the cross sections away from the peak, aren't checked.", "On 23 measured first photoelectron bands of transition metals' compounds (mostly closed shells), G₀W₀ is off by a mean of 0.25 eV (2.6%) and at most 0.7 eV, which passes the limit of 5% that was set beforehand. Their deeper levels aren't checked.", "On 16 measured polarisabilities (of hydrides, halides, three metallocenes and OsO4), ωB97M-V is off by a mean of 0.31 Å³ (3.6%), which passes the limit of 6% that was set beforehand, as do its trends. It had no case like this one, so this counts as unchecked."], "doubts": ["Some of these results are doubtful; see the notes after them."], "vertical_ionisation_energy_eV": {"ωB97M-V": 10.19, "PBE0-D3(BJ)": 9.8, "r²SCAN-D4": 9.29, "B2GP-PLYP-D3(BJ)": 10.95, "CCSD(T)": 9.68}, "Hartree–Fock_orbitals_[binding_eV,kinetic_eV,electrons]": [[11.2, 19.2, 2], [11.2, 21.1, 2], [11.6, 19.4, 2], [11.9, 26.6, 2, "moved to the ionisation energy"], [12.6, 18.0, 2], [12.7, 19.4, 2], [13.2, 20.0, 2], [13.4, 24.7, 2], [13.7, 46.5, 2], [13.8, 19.6, 3], [14.2, 22.3, 1], [15.8, 21.1, 1], [16.5, 104.4, 1], [20.2, 150.2, 2], [28.2, 15.3, 5], [28.8, 14.1, 2], [30.2, 14.4, 1], [61.8, 83.8, 3], [70.2, 85.3, 3], [97.9, 46.0, 1], [104.8, 46.4, 1]], "BEB_cross_section_Å²": {"12 eV": 0.498, "15 eV": 2.99, "20 eV": 7.62, "30 eV": 13.1, "50 eV": 17.1, "70 eV": 17.6, "100 eV": 16.8, "200 eV": 12.9, "500 eV": 7.43, "1000 eV": 4.47}, "its_peak": {"eV": 66, "Å²": 17.6}, "BEB_rate_coefficient_for_Maxwellian_electrons_m³_per_s": {"kT = 2 eV": {"value": 4.1e-16, "with_the_methods'_highest_and_lowest_ionisation_energies": [3.7e-16, 5e-16]}, "kT = 3 eV": {"value": 3.8e-15, "with_the_methods'_highest_and_lowest_ionisation_energies": [3.5e-15, 4.2e-15]}, "kT = 5 eV": {"value": 2.6e-14, "with_the_methods'_highest_and_lowest_ionisation_energies": [2.5e-14, 2.8e-14]}, "kT = 10 eV": {"value": 1.3e-13, "with_the_methods'_highest_and_lowest_ionisation_energies": [1.3e-13, 1.4e-13]}}, "on_G₀W₀'s_levels": {"G₀W₀_levels_[binding_eV,kinetic_eV,electrons,make-up]": [[10.2, 58.7, 2, "85% Br 4p"], [10.7, 19.6, 6, "100% Br 4p"], [11.9, 20.9, 3, "91% Br 4p"], [12.0, 18.0, 3, "96% Br 4p"], [12.0, 24.4, 2, "82% Br 4p"], [12.6, 37.7, 3, "78% Br 4p"], [12.8, 58.0, 3, "58% Br 4p, 38% Cr 3d"], [13.3, 115.5, 2, "83% Cr 3d"], [13.4, 18.7, 2, "88% Br 4p"], [24.3, 15.6, 6, "95% Br 4s"], [24.7, 13.3, 2, "82% Br 4s"], [55.3, 83.4, 3, "99% Cr 3p", "DFT's"], [58.3, 84.4, 3, "99% Cr 3p", "DFT's"], [85.5, 45.6, 1, "98% Cr 3s", "DFT's"], [88.3, 46.0, 1, "98% Cr 3s", "DFT's"]], "BEB_cross_section_Å²": {"12 eV": 0.755, "15 eV": 4.18, "20 eV": 9.25, "30 eV": 15.3, "50 eV": 19.5, "70 eV": 19.9, "100 eV": 18.9, "200 eV": 14.6, "500 eV": 8.38, "1000 eV": 5.04}, "its_peak": {"eV": 65, "Å²": 20.0}, "BEB_rate_coefficient_for_Maxwellian_electrons_m³_per_s": {"kT = 2 eV": 5.8e-16, "kT = 3 eV": 5e-15, "kT = 5 eV": 3.2e-14, "kT = 10 eV": 1.6e-13}, "agreement": "Its first level, at 10.20 eV, is within 1% of ωB97M-V's vertical ionisation energy without its spin–orbit shift. Its peak is 13% above that on Hartree–Fock's levels, and its rate at kT = 3 eV is 32% above theirs."}, "in_ωB97M-V": {"dipole_moment_D": 0.0, "mean_polarisability_Å³": 19.3}, "atoms_in_ωB97X-D3(BJ)_Å": "Cr 0.000 0.000 0.000; Br 0.538 -2.165 0.122; Br 0.090 0.676 -2.128; Br 1.446 1.188 1.220; Br -2.068 0.306 0.789", "notes_on_the_results": {"doubts": ["ωB97M-V is 0.50 eV from CCSD(T) for the vertical ionisation energy, so the main value is unsure.", "CCSD(T) is unsure, since its triples move it by 0.68 eV for the vertical ionisation energy.", "The double hybrid lies 0.76 eV outside the other functionals' range for the vertical ionisation energy. Either side may be wrong, as where one determinant describes a species badly.", "In the reference determinant of B2GP-PLYP-D3(BJ), CrBr4 is a mixture of spins (⟨S²⟩ is 2.25, against 2.00 for a pure triplet), which makes B2GP-PLYP-D3(BJ) less sure.", "In ωB97M-V, CrBr4⁺ at the neutral's structure is a mixture of spins (⟨S²⟩ is 0.96, against 0.75 for a pure doublet), and no energy is corrected for that."]}, "run_times": ["ωB97X-D3(BJ) relaxations of a neutral species, with its vibrations, and its single points in four functionals and with spin–orbit coupling, and its ions at that structure, its Hartree–Fock orbitals and its dipole in small fields, in PySCF (5 atoms): 1,560 s on 8 vCPUs (AMD EPYC).", "ωB97X-D3(BJ) single points of a neutral and its cation, with the neutral's Hartree–Fock orbitals and G0W0 levels, in PySCF (5 atoms): 591 s on 4 vCPUs (AMD EPYC)."]}